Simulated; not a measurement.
{"formula": "AgBiGe2Se6", "space_group": "C2/c", "property": "spin–orbit splittings at the band edges", "method": {"name": "r²SCAN with spin–orbit coupling", "program": "dft", "known_error": "In our tests on 11 semiconductors with no atom heavier than tellurium, r²SCAN's split-off energies were typically 5% under the measured ones (in Carrier and Wei, arXiv:cond-mat/0403409), while its gaps are usually too narrow, and its spin splittings have had only one test against measurement (Sakano et al., arXiv:1205.3005)."}, "notes": ["The bands, and so the gap, were made self-consistent with spin–orbit coupling, with no atom moved.", "The crystal has an inversion, which with time reversal keeps every level twofold, so no band's spins are split.", "Coordinates of k are in the reciprocal axes of the conventional cell.", "The remaining notes are on the crystal's structure and ground state.", "r²SCAN+rVV10 puts Cu's and Ag's filled d levels too high, so such a compound's gap is typically 0.6 to 1.1 eV too narrow, and can close.", "With spin–orbit coupling a gap in r²SCAN+rVV10 is usually too narrow, so it needn't be nearer the real one than the gap without."], "caution": "Some of these results are doubtful; see the notes after them.", "structure": {"cell": {"a": 13.317, "b": 12.212, "c": 6.807, "beta": 106.24}, "sites": [["Ag", "4e", 0, 0.2058, 0.25], ["Bi", "4e", 0, 0.6215, 0.25], ["Ge", "8f", 0.1998, 0.0761, 0.7651], ["Se", "8f", 0.1166, 0.4178, 0.1758], ["Se", "8f", 0.1308, 0.0776, 0.0525], ["Se", "8f", 0.1394, 0.2424, 0.596]], "relaxed_in": "r²SCAN+rVV10", "starting_structure": "a calculated one from the Alexandria database"}, "values": {"r²SCAN_gap_without_the_coupling_eV": 0.75, "r²SCAN_gap_with_the_coupling_eV": 0.62, "valence_top_at": "zone-boundary point k = (1, 0, 0)", "conduction_bottom_at": "zone-boundary point k = (0.5, 0.5, −0.5)", "valence_spin_splitting_meV": 0, "valence_spin_splitting_coefficient_α_eV_Å": 0, "conduction_spin_splitting_meV": 0, "conduction_spin_splitting_coefficient_α_eV_Å": 0}, "ground_state": {"method": "r²SCAN+rVV10", "program": "dft", "energy_above_hull_meV_per_atom": 61, "magnetic_order": "none"}, "notes_on_the_results": {"notes": ["In so narrow a gap the coupling may have inverted the bands, which this calculation doesn't check.", "Without the coupling, neither edge is a threefold level that lies clear of the other bands, so no split-off energy is given.", "The remaining notes are on the crystal's structure and ground state.", "The ground state's band edges weren't searched for again with spin–orbit coupling, so its gap with that may be too wide."]}, "run_times": {"this_property": ["r²SCAN single point (20 atoms, 24 k-points): 35 s on 4 vCPUs (Intel Xeon).", "r²SCAN single point (20 atoms, 75 k-points): 19 s on 16 vCPUs (Intel Xeon).", "r²SCAN single point with band energies, 4 runs (20 atoms, 45 k-points): from 22 s (bands at 17 k-points) to 43 s (bands at 89 k-points) on 16 vCPUs (Intel Xeon), summing to 2.0 min.", "r²SCAN+SOC single point with band energies (20 atoms, 30 k-points, with a search for the band edges over many further k-points): 69 s on 16 vCPUs (Intel Xeon).", "Together these used 59 vCPU-minutes."]}}